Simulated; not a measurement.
{"formula": "Ca2YMg5", "space_group": "I4/mmm", "property": "relaxed structure and formation energy", "method": {"name": "r²SCAN", "program": "dft", "known_error": "On alloys and other crystals with few anions or none in our tests, it missed measured formation enthalpies by 0.05 eV per atom and volumes by 1.5% on average. Its competing phases and elements may have used any of our builds. Put on one zero, their energies agreed within 0.13 meV per atom in nine of ten, but about one magnetic run in fifty ended in another state."}, "notes": ["A learned potential took the relaxation's first steps, and DFT finished it. No distortion of lower symmetry was looked for, except any that an order of spins or orbitals brings, so the crystal may be unstable against one.", "The hull is built from a list of measured and predicted phases of these elements, in the same method. Most of those were relaxed by a learned potential and then loosely by DFT, which in a few left the potential's cell as it was.", "In our tests the cohesive energies of 22 transition metals missed by 0.4 eV per atom on average, and a compound carries its elements' errors in proportion.", "The states at the Fermi level are averaged over about 0.1 eV.", "A label such as Mg1 counts that element's sites, in the structure's order.", "The formation energy is relative to fcc Ca, hcp Y (ferromagnetic in r²SCAN, unlike the real metal; the moments lower that metal by about 40 meV per Y atom) and hcp Mg.", "Our list of phases has no other structure of this formula, so none was compared."], "values": {"formation_energy_eV_per_atom": -0.064, "energy_above_hull_meV_per_atom": 62, "cohesive_energy_eV_per_atom": 2.17, "band_gap_eV": 0.0, "states_at_fermi_level_per_eV_per_atom": 0.7, "unenhanced_sommerfeld_coefficient_mJ_per_K2_per_mol_of_atoms": 1.65, "density_g_per_cm3": 2.17, "volume_Å3_per_atom": 27.85, "magnetic_order": "none", "dimensions_of_bonding": 3, "is_polar": false, "nearest_neighbours_Å": {"Mg–Mg": 3.21, "Y–Mg": 3.21, "Ca–Mg": 3.37}, "neighbours": {"Ca": "9 Mg (4 at 3.37, 4 at 3.45 and 1 at 3.82 Å) and 4 Ca at 3.79 Å", "Y": "8 Mg at 3.21 Å [cube]", "Mg1": "8 Mg at 3.21 Å, 4 Y at 3.79 Å and 2 Ca at 3.82 Å", "Mg2": "2 Y at 3.21 Å, 3 Mg (2 at 3.21 and 1 at 3.55 Å) and 4 Ca (2 at 3.37 and 2 at 3.45 Å)"}, "shortest_distances_of_other_pairs_Å": {"Ca–Y": 3.94}, "lowest_mixture_of_other_formulas": [{"formula": "CaMg2", "space_group": "P6_3/mmc", "share_of_atoms": 0.75, "formation_energy_eV_per_atom": -0.131, "structure_is_from": "the Materials Project"}, {"formula": "YMg", "space_group": "Pm-3m", "share_of_atoms": 0.25, "formation_energy_eV_per_atom": -0.112, "structure_is_from": "the Materials Project"}], "energy_above_that_mixture_meV_per_atom": 62}, "structure": {"cell": {"a": 5.358, "c": 15.521}, "sites": [["Ca", "4e", 0, 0, 0.254], ["Y", "2a", 0, 0, 0], ["Mg", "2b", 0, 0, 0.5], ["Mg", "8g", 0, 0.5, 0.1143]], "relaxed_in": "r²SCAN", "before_relaxation": {"source": "a calculated one from the Alexandria database", "space_group": "I4/mmm", "cell": {"a": 5.393, "c": 15.318}, "sites": [["Ca", "4e", 0, 0, 0.2533], ["Y", "2a", 0, 0, 0], ["Mg", "2b", 0, 0, 0.5], ["Mg", "8g", 0, 0.5, 0.1152]]}}, "notes_on_the_results": {"notes": ["No lower state came from starting with parallel or opposed spins."]}, "run_times": {"relaxation_and_ground_state": ["The learned potential PET-MAD, first guess at the structure, which DFT may not use (8 atoms): 11 s on 4 vCPUs (Intel Xeon).", "r²SCAN single point, 7 runs (8 atoms): from 7 s (200 k-points, light settings) to 13 s (36 k-points, spin-polarised) on 4 vCPUs, summing to 70 s.", "r²SCAN single point, 2 runs (16 atoms, spin-polarised, light settings): 7 s (100 k-points) and 9 s (128 k-points) on 16 vCPUs (AMD EPYC).", "r²SCAN relaxation (8 atoms, 200 k-points, 5 steps): 16 s on 4 vCPUs (AMD EPYC).", "r²SCAN single point with band energies (8 atoms, 243 k-points, bands at 99 k-points): 14 s on 4 vCPUs (AMD EPYC).", "Together these used 12 vCPU-minutes."]}}